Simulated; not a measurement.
{"formula": "Li3Ce3NpS8", "space_group": "R-3m", "property": "magnetic ordering temperature, exchange couplings and magnons", "method": {"name": "r²SCAN linear response, with a classical Monte Carlo", "program": "The DFT code and UppASD 6.0.2", "known_error": "Our tests had too few crystals with such spins to give its error."}, "notes": ["These values belong to the calculated collinear order, which may well not be the real one, and another order would have others.", "Because of the f moments of Ce and Np, none of the figures below is given as a value.", "The spins are turned slightly, with all the electrons free to relax, and the energy is mapped on E = −Σ J e·e over pairs of unit vectors, so a positive J favours parallel spins.", "The response is on a k-mesh of 80 points, with 162 empty bands and a smearing of 0.05 eV.", "The Curie–Weiss temperature is much rougher than an ordering temperature, and can have the wrong sign where couplings compete.", "The remaining notes are on the crystal's structure and ground state.", "r²SCAN leaves the 4f electron of trivalent Ce at the Fermi level, which can make an insulator a metal. A partly filled 4f shell has several states in r²SCAN, and a calculation can end in one that is up to 0.1 eV per atom above the lowest.", "A partly filled 5f shell has several states in r²SCAN, and a calculation can end in one that is up to 0.1 eV per atom above the lowest, with another gap and another ranking of the magnetic orders.", "The ground state's moments on neptunium are the spins alone, without the orbital moments that spin–orbit coupling brings. The real moments on neptunium, and their order, may be quite different, or they may vanish.", "r²SCAN puts the filled 5f levels of neptunium too high and the empty ones too low, so the real gap may be much wider than r²SCAN's.", "r²SCAN can choose the wrong magnetic order, or give one to a crystal that really has none."], "caution": "Some of these results are doubtful; see the notes after them.", "values": {"curie_temperature_K": null}, "structure": {"cell": {"a": 8.231, "c": 18.322}, "sites": [["Li", "9d", 0.5, 0, 0.5], ["Ce", "9e", 0.5, 0, 0], ["Np", "3a", 0, 0, 0], ["S", "6c", 0, 0, 0.2487], ["S", "18h", 0.1579, 0.8421, 0.0817]], "relaxed_in": "r²SCAN", "starting_structure": "a calculated one from the Alexandria database"}, "ground_state": {"method": "r²SCAN", "program": "dft", "energy_above_hull_meV_per_atom": 52, "magnetic_order": "ferromagnetic", "kind_of_order_is_decided_in_this_method": false}, "notes_on_the_results": {"notes": ["In this calculation it is a metal, although the ground state has a gap, so what follows are a metal's couplings and may be far from the insulator's. Its spins are Ce 0.87 and Np 3.38 μB, with what they induce around them. Spin–orbit coupling is left out, and the functional describes the f moments of Ce and Np badly, so what follows may be far from the truth.", "The chief couplings in meV, each with the first atom's number of such neighbours: Ce–Ce +0.41 (4 at 4.12 Å); Ce–Np +4.38 (2 at 4.12 Å), +0.09 (2 at 6.55 Å), −0.27 (2 at 7.13 Å); Np–Np +3.64 (6 at 8.23 Å).", "All of one atom's couplings add up to: Ce +10.00, Np +46.2 meV. The model fades them out between 7 and 14 Å, and each sum is of the faded ones, though the chief couplings are given whole.", "In the model this order is stable against every small turn, so no spiral, canting or other order lies lower.", "In a classical Monte Carlo (UppASD) it orders at 68 K, against 111 K in mean field. Pairs with the small moments of Ce carry 75% of the couplings. Such moments change their size as they turn, which the model leaves out, so the temperatures are rough. The Curie–Weiss temperature is +110 K.", "Magnons, by UppASD's linear spin-wave theory without anisotropy: their band is 40 meV wide, and the stiffness D of ħω = Dq² is 74 meV Å², the geometric mean of three principal values that run from 12 to 180. That is an exchange stiffness A of 0.49 pJ/m. The higher magnons would be broadened by the electrons' spin flips.", "The remaining notes are on the crystal's structure and ground state.", "The magnetic order is undecided, since the runs disagree on how the lowest states rank.", "The magnetic order is in doubt, since the runs that ranked the orders may have filled the orbitals differently."]}, "run_times": {"this_property": ["r²SCAN single point (15 atoms, 50 k-points, spin-polarised, light settings): 1.7 min on 4 vCPUs (Intel Xeon).", "r²SCAN single point with exchange couplings (15 atoms, 80 k-points, spin-polarised): 7.8 min on 16 vCPUs (Intel Xeon).", "UppASD, classical Heisenberg Monte Carlo temperature scan with the model's ground state and spin waves (4 spins and 264 couplings per cell, supercells of some thousands of spins): 17 s on 16 vCPUs (Intel Xeon).", "Together these used 2.3 vCPU-hours."]}}